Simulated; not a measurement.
{"formula": "Ba2SiO4", "space_group": "P2_1/m", "property": "quasiparticle band gap", "method": {"name": "G₀W₀ from r²SCAN, without phonons or spin–orbit coupling, but for the values that name the coupling", "program": "dft", "known_error": "In our tests on 11 crystals to which it gave over 7 eV, G₀W₀ from r²SCAN missed the measured band gap by 0.45 eV on average and by up to 0.9, and was too wide in all five oxides and too narrow in three of four fluorides."}, "notes": ["For the gap with spin–orbit coupling, each band edge is moved as the coupling moves it in r²SCAN.", "Excitons absorb light below this gap: by some tens of meV in a covalent semiconductor, by up to several tenths of an eV in an oxide, and by 1 to 4 eV where molecular ions or separate groups, such as NO₂⁻ or VO₄³⁻, hold them.", "The DFT code gives the quasiparticle levels, and our own scripts extrapolate them in plane waves and k-points and interpolate them onto a denser mesh of k-points.", "Coordinates of k are in the reciprocal axes of the conventional cell."], "caution": "Some of these results are doubtful; see the notes after them.", "structure": {"cell": {"a": 5.804, "b": 5.738, "c": 7.736, "beta": 105.3}, "sites": [["Ba", "2e", 0.2107, 0.25, 0.0234], ["Ba", "2e", 0.2763, 0.25, 0.5464], ["Si", "2e", 0.7784, 0.25, 0.2194], ["O", "2e", 0.5723, 0.25, 0.3294], ["O", "2e", 0.6633, 0.25, 1.002], ["O", "4f", 0.0479, 0.522, 0.7272]], "relaxed_in": "r²SCAN", "starting_structure": "a calculated one from the Open Quantum Materials Database"}, "values": {"band_gap_eV": 7.08, "gap_type": "indirect, but nearly direct", "valence_top_at": "zone-boundary point k = (0.5, 0, −0.5)", "conduction_bottom_at": "Γ", "least_direct_gap_eV": 7.11, "least_direct_gap_at": "Γ", "numerical_error_eV": 0.1, "quasiparticle_weight_at_valence_top": 0.78, "quasiparticle_weight_at_conduction_bottom": 0.86, "gap_between_the_same_states_in_r²SCAN_eV": 5.19, "gap_between_the_same_states_with_bare_exchange_eV": 14.1, "band_gap_with_spin_orbit_eV": 7.08, "least_direct_gap_with_spin_orbit_eV": 7.11}, "ground_state": {"method": "r²SCAN", "program": "dft", "energy_above_hull_meV_per_atom": 74, "band_gap_eV": 5.19, "magnetic_order": "none"}, "notes_on_the_results": {"notes": ["Those differ slightly, which adds to the error of any difference between the runs, and can by itself fail a check.", "Other k-points, in another valley or along a flat band, lie so near an edge in energy that whether the gap is direct is too close to tell. Taken at face value, the valence band is 0.01 eV lower at a point near k = (0.25, 0, −0.25) than at the zone-boundary point k = (0.5, 0, −0.5).", "On 32 k-points, with the screening and the empty bands cut off at 100 eV, G₀W₀'s gap is an unconverged 6.49 eV. Extrapolating the mesh, from 12 and 32 points, changes that by −0.01 eV. Extrapolating the basis, by runs with harder PAW files and cutoffs of up to 260 eV on a coarser mesh, and by a remainder that is fitted to higher cutoffs in small cells, changes it by +0.60 eV. The numerical error is about ±0.10 eV, mostly from the basis.", "Spin–orbit coupling changes r²SCAN's gap by under 0.02 eV.", "The remaining notes are on the crystal's structure and ground state.", "The crystal lies 74 meV per atom above another structure of this formula, one from the Materials Project in space group Pnma."]}, "run_times": {"this_property": ["G₀W₀@r²SCAN quasiparticle energies with their ground state, 2 runs (14 atoms, 612 bands, 100 eV screening cutoff): 8 s (2 k-points) and 32 s (12 k-points) on 4 vCPUs (Intel Xeon).", "G₀W₀@r²SCAN quasiparticle energies with their ground state (14 atoms, 32 k-points, 612 bands, 100 eV screening cutoff): 62 s on 16 vCPUs (Intel Xeon).", "G₀W₀@r²SCAN quasiparticle energies with their ground state, 2 runs (14 atoms, 2 k-points): 92 s (655 bands, 105 eV screening cutoff) and 13 min (1,244 bands, 165 eV screening cutoff) on 4 vCPUs (Intel Xeon).", "G₀W₀@r²SCAN quasiparticle energies with their ground state (14 atoms, 2 k-points, 2,414 bands, 260 eV screening cutoff): 7.4 min on 16 vCPUs (Intel Xeon).", "r²SCAN single point with band energies (14 atoms, 36 k-points, bands at 12 k-points): 19 s on 4 vCPUs (Intel Xeon).", "r²SCAN+SOC single point with band energies (14 atoms, 36 k-points, with a search for the band edges over many further k-points): 15 s on 16 vCPUs (Intel Xeon).", "Together these used 3.4 vCPU-hours."]}}